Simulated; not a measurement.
{"material": "Na on AlGaSb₂(001)", "family": "semiconductors under one contact", "design": {"semiconductor": "AlGaSb2", "face": "(001)", "contact": "Na"}, "name": "Na on AlGaSb₂(001)", "semiconductor": "AlGaSb2", "semiconductor_face": "(001)", "contact": "Na", "contact_structure": "bcc", "contact_space_group": "Im-3m", "spin": "none, so any magnetic order is left out", "terminating_element": null, "segregated_element": null, "method": "Periodic cells of alternating semiconductor and contact, each with two interfaces and its own orientation of the contact, which takes the strain. The learned potential PET-MAD chose each cell's endings and arrangement. Our DFT code then relaxed all but the semiconductor's middle in r²SCAN (PAW, 480 eV). A barrier joins r²SCAN's Fermi level to the bulk's HSE06 band edges through the electrostatic potential in that middle, with spin–orbit coupling in the valence edge. It and the interface energy are means of the cell's two interfaces. The interface energy is against the bulk semiconductor and the strained contact, whose strain energy is the learned potential's, at the chemical potentials given, which are in the middle of any range that is left free, and against the pure element for any added atoms. That with no reservoir has each cell at the potentials that favour it least, of those that the two crystals allow with the difference between the two mixed elements held as given. A relaxation has settled once its forces are under 0.12 eV/Å and the next step promises under 0.03 eV, or once they are under 0.35 eV/Å and two steps have gained under 0.03 eV.", "check_against_measurements": {"summary": "The calculated electron barriers were compared with 84 published values, for cleanly laid metals and a few silicides on 16 semiconductors, and their difference between two semiconductors under one contact was 0.42 eV off (root mean square), or 0.38 eV without two partly finished cases. Diamond, SiC, GaN and ZnO were then set aside, as their barriers had been 0.6 to 1.2 eV off in separate checks of changing the contact, and on the other eleven it was 0.30 eV off, against 0.58 eV for predicting none, with barriers that were 0.16 eV too low on average, and nearly 0.4 eV on ZnS, ZnTe and CdTe. The difference between two contacts on one III–V crystal was worse than predicting none, and so was that between two nitrides or other such compounds on Si or Ge. On Ge, counting a later comparison, six of the seven contacts that were calculated under 0.35 eV measure 0.49 to 0.60. The ordered alloys, InAs, GaSb, AlSb, AlP, BP, BAs, BeTe, CdSe, the polar faces of CdS, compound contacts on any of these but Si and Ge, hole barriers, interface energies and the effect of changing the face are unchecked.", "properties": {"electron barrier": {"bar": "missed, with an error in a change of 0.42 eV, against a bar of 0.40 and 1.50 for predicting no change, once two partly finished cases are counted", "least_change_taken_as_resolved": "0.45 eV"}}, "failed": {"a barrier's change between two contacts on one III–V crystal": "an error in a change of 0.22 eV, against a bar of 0.40 and 0.17 for predicting no change", "a barrier's change between two nitrides or other such compounds on Si or Ge": "an error in a change of 0.36 eV, against a bar of 0.40 and 0.26 for predicting no change"}}, "notes": ["every interface is clean and at 0 K; the search lets the outer 3 to 4 Å of each crystal mix, which for a reactive metal can take up most or all of the contact, as that may be only 11 Å thick", "the search is short and can miss the lowest arrangement, and the barriers have no image lowering or band bending", "the k-mesh is shifted to leave out the zone's centre, so states at a band's very edge aren't sampled; a negative barrier means that the Fermi level lies in the band, and its size is rough", "VASP supplied the band edges' small steps from the k-mesh to the true extrema, and the spin–orbit shift", "the two mixed elements' chemical potentials differ as the energies of formation of AlSb and GaSb do, or as nearly as the contact allows", "AlGaSb₂ is an ordered crystal, which stands for the alloy with equal parts", "a parent compound's calculated gap is 0.2 to 0.4 eV too narrow, so this crystal's is probably narrower than the real alloy's"], "caution": "Some of these results are doubtful; see the notes after them.", "electron_barrier_eV": 0.72, "hole_barrier_eV": 0.13, "hse06_band_gap_eV": 0.85, "interface_energy_J_per_m2": -1.22, "interface_energy_with_no_reservoir_J_per_m2": -0.97, "values_are": "means over the cells", "cells_without_a_result": 0, "barrier_standard_error_eV": 0.14, "barrier_standard_error_is": "from the 0.14 eV by which such a contact's cells usually scatter", "chemical_potentials_against_the_elements_eV": {"Al": -0.3, "Ga": -0.23, "Sb": -0.23, "Na": 0.0}, "cells": [{"contact_face": "(100)", "contact_strains_percent": [3.2, 3.2], "area_angstrom2": 38.0, "formula": "Al8Ga6Na14Sb19", "electron_barrier_eV": 0.72, "hole_barrier_eV": 0.13, "interface_energy_J_per_m2": -1.22, "depth_of_the_deepest_atom_whose_bonding_differs_from_the_bulks_angstrom": 4.6, "k_mesh": [4, 4, 1], "largest_force_eV_per_angstrom": 0.036, "relaxation_settled": true, "thickest_mixed_layer_angstrom": 5.3, "contact_atoms": 14, "contact_atoms_over_3.6_angstrom_from_the_semiconductors": 0, "structure_from_the_learned_potential": {"lattice_angstrom": [[4.358, 4.358, 0.0], [-4.358, 4.358, 0.0], [0.461, 1.714, 37.613]], "species": ["Sb", "Sb", "Na", "Na", "Na", "Na", "Sb", "Sb", "Al", "Al", "Sb", "Sb", "Ga", "Ga", "Sb", "Sb", "Al", "Al", "Sb", "Sb", "Ga", "Ga", "Sb", "Sb", "Al", "Al", "Sb", "Sb", "Ga", "Ga", "Sb", "Sb", "Al", "Al", "Sb", "Sb", "Na", "Na", "Na", "Na", "Sb", "Na", "Na", "Na", "Na", "Na", "Na"], "cartesian_positions_angstrom": [[-2.024, 2.311, -18.265], [0.408, 2.417, -16.521], [2.421, 4.666, -15.635], [-2.483, 4.075, -15.47], [-0.028, 6.391, -12.962], [0.04, 2.337, -13.311], [2.3, 4.374, -12.427], [-2.286, 4.34, -12.377], [2.138, 2.193, -10.799], [2.218, 6.528, -10.787], [-0.003, 6.523, -9.256], [0.0, 2.198, -9.196], [0.001, -0.018, -7.711], [-0.002, 4.378, -7.687], [2.179, 4.358, -6.152], [-2.179, 4.358, -6.152], [2.179, 2.179, -4.608], [2.179, 6.537, -4.608], [0.0, 6.537, -3.064], [0.0, 2.179, -3.064], [0.0, 0.0, -1.532], [0.0, 4.358, -1.532], [2.179, 4.358, 0.0], [-2.179, 4.358, 0.0], [2.179, 2.179, 1.544], [2.179, 6.537, 1.544], [0.0, 6.537, 3.088], [0.0, 2.179, 3.088], [0.0, 0.0, 4.62], [0.0, 4.358, 4.62], [2.179, 4.358, 6.152], [-2.179, 4.358, 6.152], [2.195, 2.153, 7.723], [2.176, 6.562, 7.717], [-0.008, 2.141, 9.313], [0.018, 6.578, 9.341], [2.12, 4.337, 9.912], [-2.113, 4.398, 10.346], [0.172, 6.572, 12.55], [-0.201, 2.039, 12.432], [-2.032, 4.499, 13.664], [0.454, 8.226, 16.052], [1.66, 3.019, 14.899], [2.157, 5.335, 18.361], [-0.785, 4.734, 16.442], [-0.14, 7.05, 19.864], [0.979, 2.15, 18.724]]}, "structure_relaxed_in_r2scan": {"lattice_angstrom": [[4.358, 4.358, 0.0], [-4.358, 4.358, 0.0], [0.462, 1.689, 37.598]], "species": ["Sb", "Sb", "Na", "Na", "Na", "Na", "Sb", "Sb", "Al", "Al", "Sb", "Sb", "Ga", "Ga", "Sb", "Sb", "Al", "Al", "Sb", "Sb", "Ga", "Ga", "Sb", "Sb", "Al", "Al", "Sb", "Sb", "Ga", "Ga", "Sb", "Sb", "Al", "Al", "Sb", "Sb", "Na", "Na", "Na", "Na", "Sb", "Na", "Na", "Na", "Na", "Na", "Na"], "cartesian_positions_angstrom": [[-2.139, 2.299, -18.323], [0.44, 2.43, -16.501], [2.432, 4.696, -15.659], [-2.457, 4.048, -15.492], [-0.03, 6.392, -13.016], [0.061, 2.33, -13.347], [2.293, 4.377, -12.386], [-2.263, 4.336, -12.349], [2.142, 2.191, -10.773], [2.22, 6.529, -10.756], [-0.002, 6.525, -9.239], [0.004, 2.19, -9.179], [0.002, -0.016, -7.692], [-0.001, 4.375, -7.677], [2.179, 4.358, -6.152], [-2.179, 4.358, -6.152], [2.179, 2.179, -4.608], [2.179, 6.537, -4.608], [0.0, 6.537, -3.064], [0.0, 2.179, -3.064], [0.0, 0.0, -1.532], [0.0, 4.358, -1.532], [2.179, 4.358, 0.0], [-2.179, 4.358, 0.0], [2.179, 2.179, 1.544], [2.179, 6.537, 1.544], [0.0, 6.537, 3.088], [0.0, 2.179, 3.088], [0.0, 0.0, 4.62], [0.0, 4.358, 4.62], [2.179, 4.358, 6.152], [-2.179, 4.358, 6.152], [2.187, 2.149, 7.709], [2.17, 6.564, 7.7], [-0.016, 2.149, 9.288], [0.012, 6.58, 9.316], [2.122, 4.337, 9.908], [-2.122, 4.408, 10.352], [0.139, 6.592, 12.52], [-0.176, 2.071, 12.406], [-2.067, 4.53, 13.6], [0.521, 8.199, 16.107], [1.643, 2.959, 14.973], [2.17, 5.314, 18.401], [-0.783, 4.773, 16.437], [-0.18, 7.03, 19.857], [0.948, 2.147, 18.748]]}}], "notes_on_the_results": {"notes": ["in cell 1 the two interfaces together are rich in the semiconductor's anions, as the search could choose among a face's endings and add atoms; a real contact with fewer to draw on could have another barrier", "in cell 1 none of the contact's atoms is clear of the semiconductor's, so the Fermi level is the reacted layer's, which needn't be a metal", "in its cell the two crystals have mixed, so the interface isn't abrupt: the barrier there is that of the mixed layer found, and not of the contact's own crystal and face, and the interface energy includes the heat of that reaction, as far as this thin cell and short search let it go", "the search could add or remove atoms at the chemical potentials given, as if from a reservoir, and the interface energy includes what that gained; had the two crystals been their only source, with pure elements left over or the alloy's proportions shifted, the same cells would give −0.97 J/m², or less if those elements reacted in turn", "in cell 1 the thin contact has sheared, changed its structure or lost its order, as most atoms in its middle have left its crystal's sites, and the interface energy includes what that gained", "along (001) this ordered alloy is a stack of pure planes, and the search tried only three of each face's four endings, so which parent compound's layer meets the contact, and a surplus of up to a plane, may come from that limit or from only a slight preference"]}, "run_times": ["structure search with the learned potential PET-MAD, 2 runs (47 to 97 atoms): 435 to 624 s each on 16 vCPUs (AMD EPYC).", "r²SCAN relaxation in our DFT code (47 atoms): 45 s on 16 vCPUs (Intel Xeon).", "r²SCAN single point in our DFT code (47 atoms): 105 s on 16 vCPUs (Intel Xeon)."]}